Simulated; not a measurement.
{"formula": "KVO2(SeO4)·3H2O", "space_group": "P2_1", "property": "lattice thermal conductivity", "of": {"temperature_K": 600}, "method": {"name": "the phonons' Boltzmann equation with three-phonon, four-phonon and isotope scattering, and wave-like tunnelling between branches, on forces from r²SCAN", "program": "The DFT code, phono3py 4.13 and FourPhonon 1.3, with our own scripts for the force constants", "known_error": "In our tests near 300 K, some in PBEsol, crystals that were too anharmonic for this method or had imaginary modes came out at 0.3 to 4 times the measured value."}, "notes": ["The crystal is taken as perfectly ordered, and any mixing of its elements on one kind of site, as in a solid solution, would usually lower the conductivity, and greatly if their masses differ widely.", "An element's sites are numbered in the order in which the structure lists them.", "Wavevectors q are in the reciprocal axes of the conventional cell.", "The remaining notes are on the crystal's structure and ground state.", "In a chromate or an alkali metal's vanadate, the gap in r²SCAN can be too wide, as four were by 15 to 23% in our tests."], "caution": "Some of these results are doubtful; see the notes after them.", "values": {"conductivity_W_per_m_K": null}, "structure": {"cell": {"a": 6.36, "b": 9.784, "c": 6.654, "beta": 107.19}, "sites": [["K", "2a", 0.185, 0.0035, 0.1781], ["V", "2a", 0.1196, 0.3487, 0.3868], ["H", "2a", 0.0355, 0.1164, 0.6537], ["H", "2a", 0.1809, 0.6194, 0.2698], ["H", "2a", 0.2673, 0.5573, 0.6938], ["H", "2a", 0.3098, 0.4246, 0.8178], ["H", "2a", 0.3914, 0.6843, 0.0844], ["H", "2a", 0.4785, 0.206, 0.6853], ["Se", "2a", 0.42, 0.8535, 0.7329], ["O", "2a", 0.0451, 0.2967, 0.1462], ["O", "2a", 0.0574, 0.5613, 0.2831], ["O", "2a", 0.1687, 0.8765, 0.5642], ["O", "2a", 0.1893, 0.208, 0.5261], ["O", "2a", 0.2038, 0.4664, 0.6964], ["O", "2a", 0.374, 0.7159, 0.2167], ["O", "2a", 0.4255, 0.4084, 0.415], ["O", "2a", 0.4595, 0.692, 0.7906], ["O", "2a", 0.4589, 0.9501, 0.938]], "relaxed_in": "r²SCAN", "starting_structure": "a calculated one from the Materials Project"}, "ground_state": {"method": "r²SCAN", "program": "dft", "energy_above_hull_meV_per_atom": 3, "magnetic_order": "none"}, "notes_on_the_results": {"notes": ["The conductivity isn't settled, since at 600 K the calculated widths of its phonons are on average 49.3% of their frequencies, counting none as over 100%, and we trust this perturbation theory only up to 8%. Without four-phonon scattering, whose calculated rates are unsure once they are so high, the mean width would be 9.5%. The fitted force constants give no imaginary phonon.", "The solution itself came to 1.53 W/(m K), as a mean over directions. That and the figures below may be far off, and count as no values. In our tests, crystals that were too anharmonic mostly came out at 0.4 to 0.9 times their measured conductivities, but CuI at 4 times. The force constants were fitted to the forces in 142 randomly displaced supercells, with Born charges found by perturbation theory with r²SCAN.", "By direction, the solution came to 1.64 W/(m K) along a, 1.19 along b and 1.68 along c, and its principal values are 1.19, 1.56 and 1.85. The lowest lies along b.", "The heat capacity is 2.89 MJ/(m³ K). In displacements as large as classical thermal motion's, the cubic forces are 26% of the harmonic ones. The strongest bonds set that figure, which says little of a loosely held atom. Over all the modes, most of which carry little heat, the phonons' widths are on average 49.3% of their frequencies, and would be 9.5% without four-phonon scattering. Four-phonon collisions make 55% of the scattering of those that carry the heat.", "Half of the heat is carried by phonons below 49 cm⁻¹, and nine tenths below 151, in a spectrum that reaches 3689 and whose widest gap runs from 1674 to 3146. Half is carried by free paths of over 1.4 nm, in modes that hold 0.51% of the heat capacity. Half is carried by phonons that are faster than 2.2 km/s, and half by those that live longer than 0.44 ps. These medians follow whichever modes still carry the heat, so more scattering can raise them.", "By frequency, in steps of 50 cm⁻¹ from zero, the shares of the heat are 57, 25, 7, 3, 1 and 2%, with 5% above 300. By branch, counted from the lowest at each wavevector, the first 6 carry 26, 26, 11, 11, 7 and 1%, and the other 102 together 19%.", "These are the 8 modes with the largest shares of the heat on this mesh of 105 wavevectors, each with its number of equivalent wavevectors, its frequency, speed and lifetime, and their joint share: branch 2 at q = (0, 0, 1/5), ×2, 25 cm⁻¹, 2.7 km/s, 2.4 ps, 5.4%; branch 1 at q = (1/7, 0, 0), ×2, 19 cm⁻¹, 2.6 km/s, 3.5 ps, 5.0%; branch 2 at q = (1/7, 0, 0), ×2, 22 cm⁻¹, 2.8 km/s, 2.9 ps, 5.0%; branch 3 at q = (1/7, 0, 0), ×2, 50 cm⁻¹, 6.0 km/s, 0.63 ps, 4.8%; branch 4 at q = (1/7, 1/3, 0), ×4, 58 cm⁻¹, 4.1 km/s, 0.40 ps, 4.0%; branch 1 at q = (0, 1/3, 0), ×2, 23 cm⁻¹, 1.9 km/s, 2.6 ps, 3.4%; branch 1 at q = (1/7, 1/3, 0), ×4, 31 cm⁻¹, 2.2 km/s, 1.1 ps, 3.3%; branch 1 at q = (0, 0, 1/5), ×2, 24 cm⁻¹, 2.2 km/s, 2.0 ps, 3.1%. The modes nearest Γ also stand for the longer waves that the mesh misses, so their shares, and those of the lowest frequencies, depend on the mesh. The four-phonon rates are sampled at random, so the lifetime and share of a mode that is scattered mostly that way can be far off.", "It would be 15% higher without four-phonon scattering, the same with one isotope of each element, and the same by relaxation times, which treat every collision as resisting the flow. Tunnelling between modes gives 92% of it, or 1.4 W/(m K), which is left out of the shares of the heat above. In grains of 100 nm, whose walls scatter every phonon, it is 1.53 W/(m K), or 100% as much. That includes 1.4 W/(m K) of tunnelling, which was calculated again with the walls' scattering added to the modes' widths. Of the heat in those grains, tunnelling aside, half is carried below 50 cm⁻¹ and nine tenths below 154, and the lowest three branches carry 61%. With tunnelling, the conductivity within such a grain is 1.64 W/(m K) along a, 1.19 along b and 1.68 along c. Tunnelling isn't calculated again for the mean values without four-phonon scattering and with one isotope of each element, but is held at 1.4 W/(m K).", "By the fitted force constants, the lowest optical mode at Γ is 48 cm⁻¹, with 47% of its kinetic energy on O (11% on O9), 26% on Se and 18% on V; and the lowest mode of the waves that double the cell, at q = (0, 1/2, 0), is 33 cm⁻¹, with 45% of its kinetic energy on O, 24% on Se, 17% on V and 12% on K. Under 40 cm⁻¹ the fit can be off by tens of cm⁻¹, and can hide a weak instability. A mode can be low because its atoms are heavy, so these shares needn't show which atom is held most loosely.", "At 600 K its phonons are strongly damped. Heat then also shifts their frequencies, which is left out, and can change the value by a third or more. The widths and the four-phonon share may be too high, and the conductivity too low, since the crystal has stiff bonds, with phonons up to 3689 cm⁻¹, and where such bonds swing, as in a molecular ion, this method can overstate four-phonon scattering. Hydrogen's zero-point motion is large, and its effect on the force constants is left out. In our test, r²SCAN gave LiH 1.5 times its measured conductivity, and NaH 3 times a pressed pellet's.", "A separate calculation of its harmonic spectrum, by frozen waves, found no imaginary mode at its own wavevectors."]}, "run_times": {"this_property": ["Drawing of randomly displaced supercells: 10 s on 4 vCPUs (AMD EPYC).", "r²SCAN single point, 146 runs: from 5 s (108 atoms, 2 k-points) to 48 s (180 atoms, 2 k-points) on 16 vCPUs, summing to 40 min.", "r²SCAN DFPT permittivity and Born charges with their ground state (36 atoms, 24 k-points, further k-points of its own for the field's response): 42 s on 16 vCPUs (Intel Xeon).", "phono3py and FourPhonon, phonon Boltzmann transport with three-phonon scattering and randomly sampled four-phonon processes, after a fit of force constants to given forces (36 atoms, 105 three-phonon q-points): 41 min on 32 vCPUs (AMD EPYC).", "Together these used 33 vCPU-hours."]}}